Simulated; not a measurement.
{"step": "Al(Me-amd)Cl2* → Al(Me-amd)Cl* + Cl*", "abbreviations": {"Me-amd": "N,N'-dimethylacetamidinate, C4H9N2"}, "face": "NiAl(110)", "about": "Part of a network of reactions for the thermal atomic layer deposition of NiAl on itself. The slab was cut from the crystal at rev-vdW-DF2's lattice (a = 2.881 Å), and is 6.2 Å thick, with its lowest 50% of atoms held and Al and Ni outermost. In rev-vdW-DF2 it had the lowest surface energy of 8 endings of 5 low-index faces that aren't polar, each in its smallest cell, at chemical potentials midway between those of the film's equilibria with its two neighbouring solids. In rev-vdW-DF2's tests of this slab with Cl, CO and an adatom, a finer k-mesh than the energies' moved an energy of adsorption by up to 0.02 eV (1.2%), a wider cell (where the site was the same) by 0.01 eV (1.1%), and more held layers by 0.04 eV (2.9%), where the percentages are of those energies' mean size.", "method": "Plane-wave PAW DFT in our DFT code. rev-vdW-DF2 made the structures and vibrations, from starts that learned potentials proposed, and r²SCAN+rVV10, optB88-vdW and RPBE are single points on those structures. optB88-vdW is close kin to rev-vdW-DF2, so their agreement shows little, and RPBE has no dispersion, so it binds large fragments too weakly. A star marks what is adsorbed. Each fragment is alone in its cell on a clean face, where a film that grows is crowded and rough. Energies are electronic, with no zero-point energy unless they say so. The slab is Al32Ni32, with its lowest 32 atoms held, in a cell of 0.94 nm² by 25 Å, with a dipole correction. Its k-mesh is 2×2 shifted for structures and 3×3 for energies, which are extrapolated from a Gaussian smearing of 0.2 eV. Each energy had a search for lower electronic states. rev-vdW-DF2's also tested for a magnet, and the other methods have spin only where it found one. Wavenumbers are with the slab held still, so by the reduced mass the stretch of a bond to one of its atoms is too low, by up to about half where that atom is much the lighter. Reactants and products are each at their lowest found, and apart, from runs that aren't among those timed here. Free molecules and solids were relaxed in rev-vdW-DF2 too, in cells and meshes of their own, and each method has one cutoff for them and the slab. Atoms count as bonded within 1.22 times the sum of their covalent radii plus 0.1 Å, and hollows of different stacking aren't told apart.", "search": "The learned potential PET-MAD began 18 scans and 40 guesses with the bonds half made, and refined the lowest, which it also tried at 24 other places. Another learned potential climbed from 32 copies of the lowest tops. DFT tried 4 of the lowest paths, and a lower one may exist. Moves between sites and conformers are taken to be faster than the step. One calculator jumped between all these structures, which is the likely cause of any warning on its trajectory's energy.", "known_errors": ["Against 15 barriers of small molecules on Ru, Rh, Ir and NiAl, derived from measurements (three are those of functionals that match molecular beams, one of them RPBE), the mean absolute error was 0.41 eV (46% of the mean size) in rev-vdW-DF2, 0.50 (55%) in r²SCAN+rVV10, 0.35 (39%) in optB88-vdW and 0.16 (18%) in RPBE. On average rev-vdW-DF2 put the 7 from the gas 0.56 eV (77%) too low, the 5 splittings on the surface 0.29 eV (31%) too low and the 3 recombinations 0.28 eV (22%) too high. In rev-vdW-DF2, 29 differences between them of over 0.2 eV (0.87 on average) were 58% off, and 86% had the right sign. So rev-vdW-DF2 missed our pass mark (0.2 eV and 25%, with differences under 50% off and 85% right in sign). RPBE met it. Trends between faces are barely tested. No measured case had a halogen, a precursor or a large ligand, or was on Mo or a silicide.", "In all 26 whole reactions that were checked against tabulated enthalpies (of metal halides, carbonyls and RuO₄), all four methods put the way from the gaseous precursor to the film too far uphill, by a mean 1.6 to 1.9 eV a molecule (47% to 57% of the mean size). Their spread doesn't show this error, and how it's shared among the steps is unknown.", "A random 162 steps were searched again on PET-MAD alone, about three times as hard and from another seed. In rev-vdW-DF2 its top was over 0.1 eV lower (about 14% of a typical barrier) in 24, and that much higher in 11. Only 10 of the lower ones were converged saddles that lead to the products, and those were at most 0.5 eV lower.", "As a test of the program alone, VASP made r²SCAN+rVV10 single points on the same structures for 1099 steps of smaller fragments without spin. Its barriers differed from our DFT code's by a mean 0.004 eV (0.6% of their mean size), and by at most 0.03."], "outcome": "The top is a saddle that was converged on DFT's forces, with a negative curvature along its mode. DFT relaxations from its two sides gave the structures before and after it. Those could stop at 0.05 eV/Å, so either may be a shelf and no true minimum. It's the highest point of a path of several stages, not all of which DFT followed.", "top_above_the_reactants_eV": {"rev-vdW-DF2": 0.17, "r²SCAN+rVV10": 0.17, "optB88-vdW": 0.19, "RPBE": 0.13, "range": "0.06 eV, 36% of their mean size (0.02 eV without RPBE)"}, "top_above_the_free_molecule_eV": {"rev-vdW-DF2": -1.38, "r²SCAN+rVV10": -1.49, "optB88-vdW": -1.46, "RPBE": 0.25, "range": "1.74 eV, 152% of their mean size (0.11 eV without RPBE)", "signs": "differ, but only by RPBE's"}, "reaction_energy_eV": {"rev-vdW-DF2": 0.25, "r²SCAN+rVV10": 0.13, "optB88-vdW": 0.34, "RPBE": 0.21, "range": "0.21 eV, 90% of their mean size (0.21 eV without RPBE)", "signs": "agree"}, "rates": {"about": "By transition-state theory, at kT/h over the highest in free energy of the top and the two sides, with no tunnelling, diffusion or count of equivalent paths. Where two fragments meet, a constant is per site, and is to be multiplied by both coverages. The adsorbate's atoms vibrate harmonically on a rigid slab, with imaginary modes and those under 50 cm⁻¹ raised to that, which understates the entropy of what is loosely bound.", "°C": [200, 300, 400], "forward": {"rev-vdW-DF2_zero_point_change_to_the_top_eV": -0.03, "rev-vdW-DF2_prefactor_over_the_top_at_300_°C_per_s": "1.6e+13", "log10_rate_constant_per_s": {"rev-vdW-DF2": [11.2, 11.8, 12.1], "r²SCAN+rVV10": [11.6, 11.9, 12.2], "optB88-vdW": [10.3, 11.0, 11.5], "RPBE": [11.7, 12.1, 12.5], "range": [1.4, 1.1, 1.0], "range_without_RPBE": [1.3, 0.9, 0.7]}}, "backward": {"rev-vdW-DF2_zero_point_change_to_the_top_eV": 0.0, "rev-vdW-DF2_prefactor_over_the_top_at_300_°C_per_s": "3.6e+12", "log10_rate_constant_per_s": {"rev-vdW-DF2": [13.0, 13.1, 13.1], "r²SCAN+rVV10": [12.1, 12.2, 12.3], "optB88-vdW": [13.0, 13.1, 13.1], "RPBE": [13.0, 13.1, 13.1], "range": [0.9, 0.9, 0.8], "range_without_RPBE": [0.9, 0.9, 0.8]}}, "from_the_gas": {"about": "Of an ideal gas that is trapped at every collision, and then either leaves or takes this step, on 15 sites a nm².", "collisions_per_site_and_s_at_10_Pa": [6000.0, 5400.0, 5000.0], "log10_chance_per_collision": {"rev-vdW-DF2": [0.0, 0.0, 0.0], "r²SCAN+rVV10": [0.0, 0.0, 0.0], "optB88-vdW": [0.0, 0.0, 0.0], "RPBE": [-9.6, -8.8, -8.1], "range": [9.6, 8.8, 8.1], "range_without_RPBE": [0.0, 0.0, 0.0]}}}, "in_rev-vdW-DF2": {"apart": {"Al(Me-amd)Cl2*": "Al to 3 Al and 1 Ni; N to 1 Al; Cl to 1 Al (×2)", "Al(Me-amd)Cl*": "Al to 2 Al and 1 Ni; N to 1 Al", "Cl*": "Cl to 1 Al and 2 Ni"}, "along_the_path": {"before": {"eV_against_the_top_on_the_structures_mesh": -0.13, "parting_Al1–Cl18_Å": 2.52, "bonded": "Al to 2 Al and 1 Ni; N to 1 Al; Cl to 1 Al"}, "top": {"eV_against_the_top_on_the_structures_mesh": 0.0, "parting_Al1–Cl18_Å": 4.06, "bonded": "Al to 1 Al and 1 Ni; N to 1 Al; Cl to 2 Al"}, "after": {"eV_against_the_top_on_the_structures_mesh": -0.02, "parting_Al1–Cl18_Å": 5.01, "bonded": "Al to 2 Al and 1 Ni; N to 1 Al; Cl to 1 Al"}}, "at_the_top": {"bonds_to_the_slab_Å": {"Al1–Ni(s)": [2.31], "Al1–Al(s)": [2.89], "N12–Al(s)": [2.22], "Cl18–Al(s)": [2.4, 2.72]}, "own_bonds_Å": {"Al1–N6": 1.97, "C2–N6": 1.45, "Al1–C7": 2.42, "N6–C7": 1.31, "C7–C8": 1.49, "Al1–N12": 2.0, "C7–N12": 1.39, "N12–C13": 1.47, "Al1–Cl17": 2.15}, "bader_charge_e": -0.36, "bader_charges_e": {"Al1": 2.18, "C2": 0.33, "N6": -1.36, "C7": 0.95, "C8": 0.0, "N12": -1.44, "C13": 0.31, "Cl17": -0.83, "Cl18": -0.8}, "work_function_eV": {"clean": 4.89, "with_it": 4.09}, "d_band_centre_of_the_bonded_atoms_when_clean_eV": -1.53, "largest_move_of_a_slab_atom_Å": 0.21, "wavenumbers_cm-1": "22 30 41 46 53 71 87 95 100 110 127 161 171 189 214 239 264 285 312 320 425 494 549 568 607 786 934 998 1030 1087 1103 1118 1142 1180 1301 1343 1394 1405 1415 1427 1433 1439 1442 1448 1555 2914 2917 2937 2975 2984 2989 2991 3029 3054", "structure_Å": "Al1 0.00 0.00 2.08; C2 -2.72 -1.12 3.46; H3 -3.73 -0.92 3.06; H4 -2.77 -1.11 4.56; H5 -2.42 -2.13 3.14; N6 -1.74 -0.16 2.99; C7 -1.91 1.14 3.03; C8 -3.09 1.83 3.62; H9 -4.02 1.37 3.23; H10 -3.10 1.71 4.71; H11 -3.10 2.90 3.37; N12 -0.85 1.78 2.41; C13 -0.37 3.02 3.05; H14 -0.23 2.86 4.14; H15 -1.04 3.87 2.88; H16 0.62 3.26 2.62; Cl17 1.57 -0.39 3.50; Cl18 -0.38 -4.05 2.15; Al(s) -1.00 1.96 0.21; Ni(s) -0.09 -0.41 -0.19; Al(s) 0.72 -2.75 0.03; Al(s) -0.97 -5.14 0.09"}}, "notes": ["In RPBE the reactant lies above the free molecule at this structure, so that method's rates here mean little.", "No barrier was sought between the gas and its adsorbed state.", "In rev-vdW-DF2, optB88-vdW, RPBE the top lies below the reactants or the products, so the barrier is only the rise to the higher of those."], "doubts": ["Some of these results are doubtful; see the notes after them."], "notes_on_the_results": {"doubts": ["On a rigid slab the saddle has no imaginary mode, so its lowest one is left out of the rates."]}, "run_times": ["a search for a fragment's poses with the learned potential PET-MAD (82 atoms): 954 s on 16 vCPUs (AMD EPYC).", "a search for a step's saddles with the learned potential PET-MAD (82 atoms): 1,494 s on 16 vCPUs (AMD EPYC).", "rev-vdW-DF2 search for a saddle and its ends in our DFT code, with the learned potential PET-MAD choosing the steps, 2 runs (82 atoms): 543 to 1,046 s each on 16 vCPUs (AMD EPYC, Intel Xeon).", "rev-vdW-DF2 relaxation of a slab in our DFT code (64 atoms): 23 s on 16 vCPUs (AMD EPYC).", "rev-vdW-DF2 single point on a slab in our DFT code, with a search for lower electronic states, 3 runs (64 to 82 atoms): 12 to 225 s each on 16 vCPUs (AMD EPYC).", "r²SCAN+rVV10 single point on a slab in our DFT code, with a search for lower electronic states, 2 runs (64 to 82 atoms): 68 to 128 s each on 16 vCPUs (AMD EPYC).", "optB88-vdW single point on a slab in our DFT code, with a search for lower electronic states, 2 runs (64 to 82 atoms): 25 to 58 s each on 16 vCPUs (AMD EPYC).", "RPBE single point on a slab in our DFT code, with a search for lower electronic states, 2 runs (64 to 82 atoms): 17 to 40 s each on 16 vCPUs (AMD EPYC).", "searches for saddles and their ends with a learned potential, and not DFT (82 atoms): 22 s on one shared H100.", "rev-vdW-DF2 force constants of an adsorbate by finite differences in our DFT code, 3 runs (82 atoms): 439 to 560 s each on 16 vCPUs (AMD EPYC)."]}